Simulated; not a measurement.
{"formula": "Ba2OSe", "space_group": "Pmn2_1", "property": "electric field gradients and quadrupole couplings", "method": {"name": "r²SCAN+rVV10", "program": "dft", "known_error": "In our tests on 74 crystals, 83 quadrupole couplings of various elements lay typically 10% from the measured ones, and within 25% four times in five, though small ones can be far off."}, "notes": ["The gradients are for atoms at rest. Vzz is the tensor's principal value of largest size. A coupling is the size of eQVzz/h, for the isotope's tabulated quadrupole moment Q (Stone, IAEA, INDC(NDS)-0833, 2021). A site's number counts its element's sites in the structure's order.", "The remaining notes are on the crystal's structure and ground state.", "The gap in r²SCAN+rVV10 is typically 20 to 30% too narrow, by our tests."], "caution": "The crystal's structure or ground state is in some doubt; see the notes after the results.", "structure": {"cell": {"a": 4.107, "b": 8.483, "c": 6.553}, "sites": [["Ba", "2a", 0, 0.07, 0], ["Ba", "2a", 0, 0.6508, 0.0856], ["O", "2a", 0, 0.1251, 0.6207], ["Se", "2a", 0, 0.6479, 0.5933]], "relaxed_in": "r²SCAN+rVV10", "starting_structure": "a calculated one from the Open Quantum Materials Database"}, "values": {"sites": {"Ba1": {"Vzz_1e21_V_per_m2": 10.3, "asymmetry": 0.05, "isotope": "137Ba", "quadrupole_coupling_size_MHz": 58.7, "highest_NQR_line_MHz": 29.4}, "Ba2": {"Vzz_1e21_V_per_m2": 2.52, "asymmetry": 0.2, "isotope": "137Ba", "quadrupole_coupling_size_MHz": 14.4, "highest_NQR_line_MHz": 7.25}, "O": {"Vzz_1e21_V_per_m2": -0.24, "asymmetry": 0.76, "Vzz_axis": "at 84° to its shortest bond (to Ba)", "isotope": "17O", "quadrupole_coupling_size_MHz": 0.147, "highest_NQR_line_MHz": 0.041}, "Se": {"Vzz_1e21_V_per_m2": -3.89, "asymmetry": 0.76}}}, "ground_state": {"method": "r²SCAN+rVV10", "program": "dft", "energy_above_hull_meV_per_atom": 104, "magnetic_order": "none"}, "notes_on_the_results": {"notes": ["By Löwdin's projections, O's p orbital along the axis of Vzz holds 1.67 electrons, and the two across it 1.66 each on average. These counts move charge from anions to cations, so they compare only between sites with like neighbours, and to about 0.03 electron. In our tests an imbalance of under 0.2 electron followed the gradient poorly.", "The remaining notes are on the crystal's structure and ground state.", "Another structure of this formula, one built by analogy with a form of Ba₂OTe, in space group P4/nmm, lies 75 meV per atom below the crystal."]}, "run_times": {"this_property": ["r²SCAN+rVV10 single point with electric field gradients (8 atoms, 168 k-points): 33 s on 4 vCPUs (Intel Xeon).", "r²SCAN+rVV10 single point (8 atoms, 168 k-points): 38 s on 4 vCPUs (Intel Xeon).", "Together these used 4.7 vCPU-minutes."]}}